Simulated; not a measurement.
{"formula": "Gd2YMg3AgAu2", "space_group": "Amm2", "property": "orbital make-up of the electronic states", "method": {"name": "r²SCAN, with Löwdin's projections of the states", "program": "our DFT code", "known_error": "In our tests on 61 crystals, our DFT code and VASP agreed within 0.05 eV on a centre and 1 point on a share nine times in ten, but another choice of orbitals often changes a share by 10 to 60% of itself, and typically moves a centre by 0.1 eV, or by 0.3 for an early metal's d and 0.7 for a metal's p."}, "notes": ["Our DFT code projects the states on free atoms' orbitals, made orthogonal by Löwdin's method, and our own script averages over energy, so counts and shares are approximate.", "A shell's centre is the mean energy of the middle 80% of its filled states, over all its element's atoms, and its marks are the means around their 10% and 90% points. Its count includes its share of the bonds, so a formally empty shell has one too.", "r²SCAN puts Gd's filled 4f states about 3 eV too high, and its empty ones too low.", "Energies are from the Fermi level, and states are counted down to −12 eV, or −17 for Gd 5d and Y 4d. A shell may have gaps between its marks, so its centre is a mean and needn't be a level. Weight in a distant band can pull a mark far out, and the centre too.", "Densities of states are of both spins, and are converged to about 5%, except beside narrow peaks and in dips. Those at the Fermi level are averaged over about 0.1 eV, so beside a steep edge they take in its tail.", "The d shells of Gd and Y are wide enough to take in part of the neighbours' states, so their weight in the filled states and at the Fermi level can be too high.", "These states are calculated without spin–orbit coupling, which would split Au 5d and Gd 4f.", "The remaining notes are on the crystal's structure and ground state.", "r²SCAN can choose the wrong magnetic order in a metal."], "caution": "Some of these results are doubtful; see the notes after them.", "values": {"filled_shells": {"Gd 5d": {"electrons_per_atom": 2.4, "centre_eV": -1.98, "lower_mark_eV": -5.3, "upper_mark_eV": -0.2}, "Gd 4f": {"electrons_per_atom": 7.0, "centre_eV": -5.73, "lower_mark_eV": -5.8, "upper_mark_eV": -5.5}, "Y 4d": {"electrons_per_atom": 2.3, "centre_eV": -1.96, "lower_mark_eV": -5.3, "upper_mark_eV": -0.2}, "Ag 4d": {"electrons_per_atom": 9.8, "centre_eV": -5.45, "lower_mark_eV": -5.8, "upper_mark_eV": -5.1}, "Au 5d": {"electrons_per_atom": 9.6, "centre_eV": -5.11, "lower_mark_eV": -5.5, "upper_mark_eV": -4.7}}, "states_at_the_fermi_level_per_eV_per_atom": 0.71, "mean_states_per_eV_per_atom_in_ranges_from_the_fermi_level": {"−1.5 to 0 eV": 0.52, "−0.3 to 0 eV": 0.66, "0 to 0.3 eV": 0.73, "0 to 1.5 eV": 1.32}, "shares_at_the_fermi_level_percent": {"Gd 5d": 35, "Y 4d": 19, "Au 5d": 2, "Gd 4f": 2, "Ag 4d": 1, "the rest": 42}, "states_at_the_fermi_level_per_eV_per_atom_of_its_element": {"Gd 5d": 1.12, "Gd 4f": 0.059, "Y 4d": 1.2, "Ag 4d": 0.035, "Au 5d": 0.063}}, "structure": {"cell": {"a": 4.074, "b": 13.284, "c": 7.709}, "sites": [["Gd", "4d", 0, 0.2082, 0], ["Y", "2a", 0, 0, 0.3765], ["Mg", "2b", 0.5, 0, 0.04], ["Mg", "4e", 0.5, 0.1228, 0.6678], ["Ag", "2a", 0, 0, 0.7923], ["Au", "4e", 0.5, 0.1659, 0.293]], "relaxed_in": "r²SCAN", "starting_structure": "a calculated one from the Open Quantum Materials Database"}, "ground_state": {"method": "r²SCAN", "program": "our DFT code", "energy_above_hull_meV_per_atom": 0, "magnetic_order": "antiferromagnetic"}, "notes_on_the_results": {"notes": ["Within 1.5 eV of the Fermi level the density of states, per eV and atom and averaged over about 0.1 eV, is highest (6.17) at +1.45 eV. Within 1.5 eV of the Fermi level it is lowest (0.24) at −1.40 eV.", "The rest of the states lies in shells that aren't named, such as most elements' outer s, or in no orbital, as between the atoms. At the Fermi level it is so large that the named shells are a poor description. Most metals' empty p shells aren't projected on, so their neighbours' counts and shares take in part of that weight."]}, "run_times": {"this_property": ["Our DFT code, r²SCAN single point with density of states (18 atoms, 6×6×6 k-mesh, 10×10×10 k-mesh for the density of states, spin-polarised): 5.4 min on 16 vCPUs (Intel Xeon)."]}}